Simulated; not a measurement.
{"formula": "MoO3·H2O", "space_group": "P-1", "property": "relaxed structure and formation energy", "method": {"name": "r²SCAN+rVV10", "program": "dft", "known_error": "On molecular and organic crystals with hydrogen in our tests, none with a Hubbard U, it put 14 formation energies 0.1 eV per atom below their measured enthalpies, and made volumes 5% too small, on average. Its competing phases and elements may have used any of our builds. Put on one zero, their energies agreed within 0.13 meV per atom in nine of ten, but about one magnetic run in fifty ended in another state."}, "notes": ["The hull is built from a list of measured and predicted phases of these elements, in the same method. Most of those were relaxed by a learned potential and then loosely by DFT, which in a few left the potential's cell as it was.", "In our tests the cohesive energies of 22 transition metals missed by 0.4 eV per atom on average, and a compound carries its elements' errors in proportion.", "The formation energy leaves out zero-point energy, which matters with so much hydrogen.", "A label such as O1 counts that element's sites, in the structure's order.", "The formation energy is relative to bcc Mo, O₂ molecules and H₂ molecules.", "In a wide-gap oxide of Ti, V, Nb, Ta, Mo or W, the gap in r²SCAN+rVV10 is typically 0 to 15% below the measured edge of absorption, by our tests."], "caution": "Some of these results are doubtful; see the notes after them.", "values": {"formation_energy_eV_per_atom": -1.635, "energy_above_hull_meV_per_atom": 23, "cohesive_energy_eV_per_atom": 4.79, "band_gap_eV": 3.5, "gap_is_direct": false, "least_direct_gap_eV": 3.57, "density_g_per_cm3": 3.55, "volume_Å3_per_atom": 10.84, "magnetic_order": "none", "dimensions_of_bonding": 1, "is_polar": false, "nearest_neighbours_Å": {"O–H": 0.97, "Mo–O": 1.7}, "neighbours": {"Mo": "6 O (2 at 1.70, 2 at 1.94 to 1.95 and 2 at 2.29 to 2.30 Å, the nearest two 104° apart) [MoO₆ octahedron, uneven bonds, angles 73 to 106°]", "O1": "2 H at 0.97 and 0.98 Å (105° apart) and 1 Mo at 2.29 Å", "O2 and O4": "1 Mo at 1.70 Å", "O3": "3 Mo (1 at 1.94, 1 at 1.95 and 1 at 2.30 Å, the nearest two 142° apart)", "H1 and H2": "1 O at 0.97 to 0.98 Å, facing 1 O at 1.76 to 1.98 Å (O–H···O 136 to 172°)"}, "shortest_distances_of_other_pairs_Å": {"Mo–Mo": 3.42}, "lowest_mixture_of_other_formulas": [{"formula": "MoO3·2H2O", "space_group": "P2_1/c", "share_of_atoms": 0.714, "formation_energy_eV_per_atom": -1.485, "structure_is_from": "the Materials Project"}, {"formula": "MoO3", "space_group": "P2_1/c", "share_of_atoms": 0.286, "formation_energy_eV_per_atom": -2.093, "structure_is_from": "the Materials Project"}], "energy_above_that_mixture_meV_per_atom": 23}, "measured": ["Measured: density 3.4 g/cm³ (triclinic).", "Measured: formation enthalpy -256.9 kcal/mol for H2MoO4 (298 K, white form).", "Measured: formation enthalpy -250 kcal/mol for H2MoO4, or -1.549 eV/atom (white, 298 K).", "Measured: formation enthalpy -1046 kJ/mol for H2MoO4 (white form)."], "structure": {"cell": {"a": 3.682, "b": 6.419, "c": 7.452, "alpha": 63.08, "beta": 79.68, "gamma": 75.7}, "sites": [["Mo", "2i", 0.246, 0.3329, 0.2102], ["O", "2i", 0.0963, 0.7109, 0.1902], ["O", "2i", 0.1822, 0.2351, 0.465], ["O", "2i", 0.266, 0.5709, 0.8689], ["O", "2i", 0.3779, 0.0805, 0.1749], ["H", "2i", 0.0251, 0.2662, 0.6902], ["H", "2i", 0.2679, 0.8225, 0.1285]], "relaxed_in": "r²SCAN+rVV10", "before_relaxation": {"source": "a calculated one from the Materials Project", "space_group": "P-1", "cell": {"a": 3.691, "b": 6.462, "c": 7.434, "alpha": 64.57, "beta": 80.15, "gamma": 76.46}, "sites": [["Mo", "2i", 0.2454, 0.3377, 0.2072], ["O", "2i", 0.1045, 0.7075, 0.197], ["O", "2i", 0.1837, 0.2432, 0.4595], ["O", "2i", 0.265, 0.5696, 0.8702], ["O", "2i", 0.3706, 0.089, 0.1696], ["H", "2i", 0.0169, 0.2708, 0.6825], ["H", "2i", 0.2681, 0.8221, 0.1338]]}}, "notes_on_the_results": {"notes": ["DFT reaches this structure both by itself and after a learned potential has taken the relaxation's first steps. No distortion of lower symmetry was looked for, except any that an order of spins or orbitals brings, so the crystal may be unstable against one.", "Through its 6 O, Mo shares edges with 2 Mo, and corners with 2 Mo (Mo–O–Mo 142°).", "The strongest bonds, judged by their lengths, form chains, and the shortest contact between those is O–H at 1.76 Å. Between atoms other than H it is O–O at 2.73 Å.", "The MoO₃ in the mixture lies 22 meV per atom below a measured form, which is in space group Pnma (COD 9014987).", "Learned potentials relaxed some other structures of this formula and put them higher, and DFT didn't calculate them, so one may still be lower.", "No moments survive from a start with parallel spins.", "The band gap is indirect, from a point near k = (0.53, 0.21, 0.49) to a point near k = (0.43, 0.47, 0.03). The least direct gap lies at a point near k = (0.45, 0.76, 0.44). Here k is in the reciprocal axes of the conventional cell."]}, "run_times": {"relaxation_and_ground_state": ["The learned potential PET-MAD, first guess at the structure, which DFT may not use (14 atoms): 14 s on 4 vCPUs (Intel Xeon).", "r²SCAN+rVV10 single point, 2 runs (14 atoms, 72 k-points, spin-polarised): 10 to 12 s each on 16 vCPUs (Intel Xeon).", "r²SCAN+rVV10 relaxation, 5 runs (14 atoms): from 5 s (48 k-points, 6 steps) to 15 s (72 k-points, 12 steps) on 16 vCPUs (Intel Xeon), summing to 52 s.", "r²SCAN+rVV10 single point with band energies, 2 runs (14 atoms, 72 k-points): 5 s (bands at 251 k-points) and 7 s (bands at 45 k-points) on 16 vCPUs (Intel Xeon).", "r²SCAN+rVV10 single point with band energies (14 atoms, 72 k-points, bands at 15 k-points): 11 s on 4 vCPUs (AMD EPYC).", "Together these used 25 vCPU-minutes."]}}